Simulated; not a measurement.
{"material": "Two layers of MoSi₂N₄, parallel, in a vertical field", "series": ["Two layers of MoSi₂N₄, parallel: the vertical field changes"], "method": "Plane-wave PAW DFT in VASP, for free-standing layers, in r²SCAN+rVV10, rev-vdW-DF2 and LDA at 550 eV and 15×15 k-points. Each method's structures were relaxed with no field or carriers, and their atoms are held, so only the electrons respond. A uniform field is applied across the layers, with a dipole correction. The stated field is the one in the vacuum, which is D/ε₀, and is positive upward. HSE06 gives single points on the r²SCAN+rVV10 structures, at 450 eV and 6×6 k-points. Levels are generalised Kohn–Sham ones, on the mesh and the lines of symmetry, or for HSE06 on its mesh and at the main method's edges and valleys. There is no spin or spin–orbit coupling. Each layer's type of structure is assumed, and it may never have been made in that form. The FFT grids are set by hand, so that compared runs share them, and VASP warns wherever one is under its accurate size.", "definitions": "A stacking's letters are its planes' sites from the bottom, with capitals for the anions and a space between layers. Two layers are parallel if the sites run the same way from the first plane of each to its second. In the eclipsed stacking the facing anions lie over each other, and the hollow ones are a third and two thirds of the cell's long diagonal from it. The bridge lies midway between the hollows. The second hollow is the first's mirror image, and so has these gaps and energies, and the opposite steps, at the opposite fields. The potential's step is the electrostatic potential in the vacuum above less that below, and so is positive where the dipole points up. Here the applied field's own drop is taken out, so the step has the layers' own dipole and the induced one. The screened thickness is the step's slope against the field, which for a uniform slab is its thickness times 1 − 1/ε. A gap is null where it wasn't calculated, or where the vacuum's own levels come near the conduction edge. Each list runs over the stated points.", "known_errors": ["The response to a field wasn't checked against measurements. With no field, r²SCAN+rVV10's steps are 10% off measured ones in bilayers and 20% in thicker stacks, for BN and dichalcogenides. It puts MoS₂'s above those of WS₂, MoSe₂ and WSe₂, where the one study of all four puts it lowest.", "With the atoms held, the lattice's own response is missing.", "Band edges and gaps weren't checked against measurements. These methods' gaps, HSE06's included, are usually under a free layer's quasiparticle gap."], "fields_V_per_nm": [-2, -1, -0.4, 0, 0.4, 1, 2], "first hollow (AbBcBbA BcCaCcB)": {"potential's_step_mV": {"r²SCAN+rVV10": [-2948.2, -1409.3, -485.9, 129.7, 745.3, 1668.8, 3208.2], "LDA": [-2964.1, -1414.1, -484.2, 135.8, 755.8, 1686.0, 3236.3], "HSE06": [-2917.0, null, null, 125.6, null, null, 3168.1]}, "screened_thickness_A": {"r²SCAN+rVV10": 15.39, "LDA": 15.5, "HSE06": 15.21}, "gap_eV": {"r²SCAN+rVV10": [1.321, 1.547, 1.681, 1.767, 1.843, 1.794, 1.577], "LDA": [1.168, 1.385, 1.513, 1.596, 1.67, 1.642, 1.436], "HSE06": [1.781, null, null, 2.246, null, null, 2.029]}}, "energies_meV_per_cell": {"the bridge over the first hollow (AbBcBbA BcCaCcB)": {"r²SCAN+rVV10": [11.45, 11.98, 12.29, 12.5, 12.7, 13.01, 13.53], "LDA": [8.65, 9.2, 9.52, 9.74, 9.95, 10.27, 10.81]}}, "r²SCAN+rVV10_structure_of_the_first_hollow": {"cell_A": [[2.5036, -1.4454, 0.0], [2.5036, 1.4454, 0.0], [0.0, 0.0, 32.0]], "fractional_positions": {"N": "0.0000 0.0000 0.2360; 0.3333 0.3333 0.3057; 0.3333 0.3333 0.3836; 0.0000 0.0000 0.4532; 0.3333 0.3333 0.5468; 0.6667 0.6667 0.6164; 0.6667 0.6667 0.6943; 0.3333 0.3333 0.7640", "Si": "0.3333 0.3333 0.2515; 0.3333 0.3333 0.4378; 0.6667 0.6667 0.5622; 0.6667 0.6667 0.7485", "Mo": "0.6667 0.6667 0.3446; 0.0000 0.0000 0.6554"}}, "run_times": ["r²SCAN+rVV10 relaxation in VASP, 3 runs (7 to 14 atoms): 217 to 772 s each on 16 vCPUs (AMD EPYC, Intel Xeon).", "r²SCAN+rVV10 relaxation in VASP (14 atoms): 1,007 s on 32 vCPUs (Intel Xeon).", "r²SCAN+rVV10 single point and bands in a field in VASP, 12 runs (14 atoms): 202 to 515 s each on 32 vCPUs (AMD EPYC, Intel Xeon).", "r²SCAN+rVV10 single point and bands in VASP, 2 runs (14 atoms): 275 to 446 s each on 32 vCPUs (AMD EPYC).", "rev-vdW-DF2 relaxation in VASP (7 atoms): 238 s on 8 vCPUs (AMD EPYC).", "rev-vdW-DF2 relaxation in VASP, 2 runs (14 atoms): 456 to 815 s each on 16 vCPUs (AMD EPYC).", "rev-vdW-DF2 single point and bands in a field in VASP, 12 runs (14 atoms): 118 to 370 s each on 32 vCPUs (AMD EPYC, Intel Xeon).", "rev-vdW-DF2 single point and bands in VASP, 2 runs (14 atoms): 190 to 211 s each on 32 vCPUs (AMD EPYC, Intel Xeon).", "LDA relaxation in VASP (7 atoms): 139 s on 8 vCPUs (AMD EPYC).", "LDA relaxation in VASP, 2 runs (14 atoms): 297 to 869 s each on 16 vCPUs (AMD EPYC).", "LDA single point and bands in a field in VASP, 12 runs (14 atoms): 75 to 331 s each on 32 vCPUs (AMD EPYC, Intel Xeon).", "LDA single point and bands in VASP, 2 runs (14 atoms): 125 to 164 s each on 32 vCPUs (AMD EPYC, Intel Xeon).", "HSE06-D3(BJ) single point in VASP, 3 runs (14 atoms): 385 to 493 s each on 32 vCPUs (AMD EPYC)."]}